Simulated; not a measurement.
{"property": "adsorption energy", "adsorbate": "HCOOH", "adsorbate_name": "formic acid", "adsorbate_formula": "CH2O2", "surface": "Ir(111), with a quarter layer of O in fcc hollows (2×2)", "series": ["Adsorption of the carboxylic acids, RCOOH, on Ir(111), with a quarter layer of O in fcc hollows (2×2), changing the group R", "Adsorption of HCOOH on metals with adsorbed O, changing the metal, with its usual cover of O"], "definition": "The energy of the slab with one adsorbate, less those of the relaxed clean slab and the free adsorbate, so that a negative one means binding. It has no zero-point, thermal or spin–orbit term.", "method": "Plane-wave PAW DFT, with a dipole correction and Gaussian smearing of 0.2 eV, extrapolated to none. r²SCAN+rVV10 relaxed the slabs at a cutoff of 570 eV with a shifted 2×2 mesh, and their energies are single points with a shifted 3×3 mesh. rev-vdW-DF2 and vdW-DF2 each relaxed the lowest structure and its references again, with no search of its own (so a looser form may be lower in it) and with the slab scaled to its own lattice, at 510 eV (570 for vdW-DF2). The free adsorbate is in a box, at Γ with 0.01 eV of smearing. The DFT code's cutoffs are the middle of a smooth edge, and its single points have its search for lower electronic states. The slab's runs have no spin.", "slab": "The slab was cut from the bulk crystal, with 4 atomic layers. The lowest 2 are held at the bulk's places. Its cell has 64 Ir and 4 O, and one adsorbate on one side, which is 0.98 per nm².", "search": "The learned potential PET-MAD with D3 and another learned potential proposed poses from 208 starts and 48 further moves. DFT took a few steps in 10 trials, and went on to relax 4. The search was for the whole molecule, and didn't look for its reactions, whose products may lie much lower. Starts were put in contact, so a barrier may lie between the gas and a structure here.", "known_errors": "This sort of face wasn't checked against measurements. On others r²SCAN+rVV10 mostly bound small adsorbates too strongly, with mean errors of 23% for atoms, radicals and CO on bare metals, 31% for other molecules there and 41% on bare conducting compounds. Against the RPA on its own structures, on Cu, Ru, Mo and TiN, r²SCAN+rVV10 bound molecules more strongly by 0.42 eV on average (44%, in 38 cases), and atoms and radicals by 0.45 eV (12%, in 17). rev-vdW-DF2 did so by 21% and 13%. In 70 random cases, two searches that were at least as thorough as this one differed by over 0.05 eV in five (by up to 1.2 eV, or about 50%), and in a sixth only one of them found a minimum with the molecule whole. So a lower structure is missed in a few per cent or more. In 25 cases, 1.3 to 2 times the area moved the energy by 0.02 eV on average (1%), and 0.19 at most. On ten metallic faces two more held layers moved CO's and O's energies by 0.06 eV on average (2%), and by 0.13 at most. ", "adsorption_energy_eV": {"r²SCAN+rVV10": -1.13, "rev-vdW-DF2": -0.92, "vdW-DF2": -0.67}, "agreement": "The 3 functionals agree on the sign. They span 0.46 eV, or 41% of r²SCAN+rVV10's value.", "log10_of_the_desorption_rate_per_s": {"about": "Only an estimate, which takes the binding energy for the barrier. Its prefactor of 1e16 per second is assumed, and could be off by two or three powers of ten. Each 0.1 eV of error in the energy is about another, and r²SCAN+rVV10 mostly binds too strongly, so the true rate is probably higher, and may lie outside the range. A reaction may come first.", "150 °C": {"r²SCAN+rVV10": 3, "range_over_the_functionals": [3, 8]}, "300 °C": {"r²SCAN+rVV10": 6, "range_over_the_functionals": [6, 10]}}, "in_r²SCAN+rVV10": {"geometry": {"about": "A bond here is a distance within 0.4 Å of the sum of two covalent radii, or 0.3 Å with H.", "binding": "1 of its O is bonded to 1 Ir of the surface. It donates 1 hydrogen bond.", "bonds_to_the_surface": {"adsorbate O (which had bonds to 1 C) to surface Ir": {"ang": [2.14], "bond_index_ICOBI": [0.26]}}, "hydrogen_bonds_ang": [{"adsorbate O–H···O": 1.54}], "height_of_its_lowest_O_over_the_outermost_O_ang": 0.91, "its_most_changed_bonds_free_and_adsorbed_ang": {"C–O": [[1.343, 1.289], [1.197, 1.233]], "O–H": [[0.97, 1.013]], "C–H": [[1.098, 1.094]]}, "largest_move_in_the_slab_but_for_H_ang": {"Ir": 0.08}, "shortest_distance_to_its_periodic_images_ang": 8.79}, "parts_of_the_energy_eV": {"straining_the_slab": 0.09, "straining_the_adsorbate": 0.21, "joining_the_two_in_those_shapes": -1.43}, "rVV10's_term_within_the_whole_eV": -0.29, "bader_charges_e": {"net_on_the_adsorbate's_atoms": 0.08, "at_its_closest_bonds_before_and_after": {"adsorbate O (which had bonds to 1 C)": [-1.21, -1.19], "surface Ir": [-0.06, 0.16]}}, "dipole_of_the_free_adsorbate_debye": 1.55, "work_function_clean_and_covered_eV": [5.76, 5.04], "d_band_centre_of_the_clean_site_from_the_fermi_level_eV": {"Ir": -2.27}, "vibrations": {"about": "Harmonic and unscaled. The slab is fixed. Modes against the surface are rough, and those under 100 cm⁻¹ aren't listed.", "free_per_cm": [3706, 3030, 1809, 1400, 1300, 1117, 1044, 693, 631], "adsorbed_per_cm": [3088, 2801, 1646, 1416, 1381, 1248, 1054, 926, 695, 297, 292, 200, 121, 107], "change_of_zero_point_energy_on_adsorption_eV": 0.04}, "other_relaxed_structures": [{"binding": "1 of its O is bonded to 1 Ir of the surface.", "closest_bonds": ["adsorbate O (which had bonds to 1 C) to surface Ir, 2.14 Å"], "energy_from_the_same_zero_eV": -1.1}], "structure": {"about": "In Å, from the slab's nearest atom, with z along the outward normal.", "cell_ang": [[10.844, 0.0, 0.0], [-5.422, 9.391, 0.0], [0.0, 0.0, 25.0]], "adsorbate": ["O 0.00 1.44 2.10", "C 0.00 2.72 1.94", "O 0.00 3.37 0.89", "H 0.00 0.89 1.25", "H 0.01 3.27 2.88"], "nearest_atoms_of_the_slab": ["O 0.00 0.00 0.00", "Ir 0.00 3.10 -1.23", "Ir -1.42 0.79 -1.26", "Ir 1.43 0.79 -1.26", "O 2.70 4.68 -0.03", "O -2.70 4.68 -0.03", "Ir 1.30 5.51 -1.25", "Ir -1.30 5.52 -1.24", "Ir 2.73 3.05 -1.24", "Ir -2.73 3.05 -1.24", "Ir 0.00 -1.65 -1.24"]}}, "as_the_other_functionals_relaxed_it": {"rev-vdW-DF2": {"lattice_longer_by_percent": 0.6, "bond_from_its_O_to_Ir_ang": 2.16}, "vdW-DF2": {"lattice_longer_by_percent": 4.0, "bond_from_its_O_to_Ir_ang": 2.32}}, "orbital_levels_from_the_vacuum_eV": {"about": "An empty level within 1.2 eV of the vacuum is left out.", "r²SCAN+rVV10": {"free_adsorbate": {"highest_filled": -7.23}}}, "runs_below": "They are those on the slab with its adsorbate, and any that ran out of memory. The references' had like inputs, and are left out with their warnings. The first steps were stopped after six on purpose, which the DFT code can call a failure.", "run_times": ["relaxations with a learned potential, and not DFT (73 atoms): 24 s on one shared H100.", "search for poses with the learned potential PET-MAD-S 1.6.0 and D3 (73 atoms): 1,004 s on 16 vCPUs (AMD EPYC).", "r²SCAN+rVV10 first steps from several poses in the DFT code, 3 runs (73 atoms): 372 to 2,131 s each on 8 vCPUs (AMD EPYC, Intel Xeon).", "r²SCAN+rVV10 relaxation, 4 runs (73 atoms): 140 to 649 s each on 8 vCPUs (AMD EPYC).", "r²SCAN+rVV10 forces at displaced structures, for vibrations, in the DFT code (73 atoms): 2,570 s on 8 vCPUs (AMD EPYC).", "r²SCAN+rVV10 single point, 2 runs (73 atoms): 437 to 937 s each on 8 vCPUs (AMD EPYC).", "rev-vdW-DF2 relaxation (73 atoms): 233 s on 8 vCPUs (AMD EPYC).", "rev-vdW-DF2 single point (73 atoms): 145 s on 8 vCPUs (AMD EPYC).", "vdW-DF2 relaxation (73 atoms): 469 s on 8 vCPUs (AMD EPYC).", "vdW-DF2 single point (73 atoms): 152 s on 8 vCPUs (AMD EPYC)."]}